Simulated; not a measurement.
{"formula": "Sc2Sn3", "space_group": "Fdd2", "property": "plasma frequency and Fermi velocity", "method": {"name": "r²SCAN", "program": "The DFT code and BoltzTraP2 26.3.1", "known_error": "In our tests on 28 metals, its plasma frequencies missed the measured ones by 13% in the median and were mostly too high, most of all in the magnets Fe and FeSn, at 1.7 and 2.6 times the measured."}, "notes": ["BoltzTraP2 interpolated the bands from 1144 irreducible k-points. The sums over the Fermi surface are at 300 K, without spin–orbit coupling. The plasma frequency is Drude's, unscreened. All electrons are taken to have one mean free path λ, which isn't calculated. Correlations that make electrons heavier are left out."], "structure": {"cell": {"a": 10.454, "b": 14.968, "c": 5.942}, "sites": [["Sc", "16b", 0.0323, 0.1959, 0], ["Sn", "8a", 0, 0, 0.0539], ["Sn", "16b", 0.0552, 0.103, 0.5324]], "relaxed_in": "r²SCAN", "starting_structure": "a calculated one from the Alexandria database"}, "values": {"plasma_frequency_eV": 3.12, "rms_fermi_velocity_1e5_m_per_s": 4.13, "resistivity_times_mean_free_path_1e-16_ohm_m2": 22.3, "lowest_plasma_frequency_eV": 2.82, "highest_plasma_frequency_eV": 3.48, "resistivity_times_mean_free_path_along_best_axis_1e-16_ohm_m2": 18.1, "resistivity_times_mean_free_path_along_worst_axis_1e-16_ohm_m2": 27.3}, "ground_state": {"method": "r²SCAN", "program": "dft", "energy_above_hull_meV_per_atom": 84, "magnetic_order": "none"}, "notes_on_the_results": {"notes": ["The plasma frequency is 3.48 eV along b, 3.00 along a and 2.82 along c, with a root mean square of 3.12. On their own k-mesh, these sums have 0.51 states per eV and atom at the Fermi level.", "The resistivity times λ is 18.1 × 10⁻¹⁶ Ω m² along b, 23.5 along a and 27.3 along c, with a harmonic mean of 22.3."]}, "run_times": {"this_property": ["r²SCAN single point with band energies, 7 runs (10 atoms, 240 k-points): from 11 s (bands at 72 k-points) to 73 s (bands at 1,144 k-points) on 16 vCPUs (AMD EPYC), summing to 3.9 min.", "BoltzTraP2, band interpolation and Boltzmann transport, 4 runs (10 atoms): from 4 s (5 bands, 72 irreducible k-points) to 12 s (6 bands, 1,144 irreducible k-points) on 4 vCPUs (AMD EPYC), summing to 28 s.", "Together these used 64 vCPU-minutes."]}}